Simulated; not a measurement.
{"formula": "Ba4In2Te2S5", "space_group": "P4/mbm", "property": "core-level shift in X-ray photoemission", "of": {"line": "S 2p", "reference": "2H-TaS₂, in space group 194"}, "method": {"name": "r²SCAN without spin–orbit coupling, with a core electron taken out of one atom in a supercell of 52 atoms, and the valence electrons relaxed (ΔSCF). Our own script subtracts the reference crystal's result", "program": "VASP 6.6.1, with our DFT code and pydefect 0.10.1 for a charged supercell's images", "known_error": "In our tests on 31 lines of mostly covalent crystals with a gap and no oxygen or halogen, it missed the measured shifts by 0.3 eV on average, usually too high, and by about 0.9 in diamond, AlN and ZnS, while in ionic oxides most shifts were about 1 eV too high."}, "notes": ["The hole leaves the supercell charged. The screening part includes a correction of +0.31 eV for its periodic images, with the electrons' permittivity of 5.7 to 6.2 that our DFT code gives in r²SCAN.", "Counted from the valence band's top, as the known error's measurements of such crystals are too, a shift tells as much of that top as of the atom's charge. Counted from the Fermi level, as most spectra are, the line would lie higher by up to that top's real distance from the conduction band. The top is r²SCAN's, whose error differs between kinds of state, so a small shift between two crystals with unlike tops may be the functional's.", "If the valence band's top is mainly of the p states of Te, spin–orbit coupling would raise it, and the shift with it, by tenths of an eV.", "The sites of S are numbered as the structure lists them, and a value without a site is the mean over its atoms.", "A positive shift is a higher binding energy than the reference's. The initial-state part is from the level's depth in the ground state, and the screening part is positive where the hole is screened less well than in the reference. Satellites, vibrations and surfaces are left out.", "The level's depth is from the crystal's own cell, and the screening part from two runs of the supercell with the same settings, with the hole and without. There the hole's atom is a species of its own, and the others may have softer PAW files.", "The reference was calculated at its measured structure.", "The remaining notes are on the crystal's structure and ground state.", "The gap in r²SCAN+rVV10 is typically 20 to 30% too narrow, by our tests.", "With spin–orbit coupling a gap in r²SCAN+rVV10 is usually too narrow, so it needn't be nearer the real one than the gap without."], "values": {"binding_energy_from_the_valence_band_top_eV": 160.08, "binding_energy_shift_eV": -0.73, "initial_state_part_eV": -1.38, "screening_part_eV": 0.65, "binding_energy_from_the_valence_band_top_by_site_eV": {"S1": 159.26, "S2": 160.28}, "binding_energy_shift_by_site_eV": {"S1": -1.55, "S2": -0.53}, "initial_state_part_by_site_eV": {"S1": -2.27, "S2": -1.15}, "screening_part_by_site_eV": {"S1": 0.72, "S2": 0.63}, "counted_from": "the valence band's top", "reference_counted_from": "the Fermi level"}, "structure": {"cell": {"a": 8.37, "c": 11.042}, "sites": [["Ba", "4e", 0, 0, 0.2815], ["Ba", "4g", 0.1576, 0.6576, 0], ["In", "4f", 0, 0.5, 0.3396], ["Te", "4h", 0.185, 0.685, 0.5], ["S", "2a", 0, 0, 0], ["S", "8k", 0.3433, 0.8433, 0.1952]], "relaxed_in": "r²SCAN+rVV10", "starting_structure": "a calculated one from the Materials Project"}, "ground_state": {"method": "r²SCAN+rVV10", "program": "our DFT code", "energy_above_hull_meV_per_atom": 0, "magnetic_order": "none"}, "run_times": {"this_property": ["Our DFT code, r²SCAN DFPT permittivity and Born charges with their ground state (26 atoms, 36 k-points, further k-points of its own for the field's response): 39 s on 16 vCPUs (AMD EPYC).", "pydefect, image-charge correction: 1 s on 4 vCPUs (Intel Xeon).", "Its runs, timed or not, include those on its reference."]}}